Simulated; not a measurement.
{"formula": "CuMnIn2Te4", "space_group": "I-42m", "property": "magnetocrystalline anisotropy and orbital moments", "method": {"name": "r²SCAN with spin–orbit coupling, in the projected form, by second variation, summed by tetrahedra", "program": "dft", "known_error": "On 20 ferromagnetic metals in our tests, given their measured structures and orders, it had the measured easy direction for 16 and the anisotropy constant within a factor of two for 10, but another order can reverse its sign. r²SCAN has no unique form for spins that can tilt. On 60 random magnets with small cells, in the DFT code but with smearing, older PAW data and coarser k-meshes, the spin–orbit part in its multicollinear form, which we trust less, differed from the projected form's by a median of 21%, and had the other sign for 6. In the projected form, second variation came within 10% of self-consistent runs for 56 of the 58 of those that had both."}, "notes": ["The anisotropy is for 0 K, and includes the dipolar energy. We haven't tested the orbital moments against measurements.", "The remaining notes are on the crystal's structure and ground state.", "r²SCAN+rVV10 can give a metal moments that are too large, or that the real one lacks, and can choose the wrong order."], "caution": "Some of these results are doubtful; see the notes after them.", "structure": {"cell": {"a": 6.385, "c": 12.555}, "sites": [["Cu", "2a", 0, 0, 0], ["Mn", "2b", 0, 0, 0.5], ["In", "4d", 0, 0.5, 0.25], ["Te", "8i", 0.2425, 0.2425, 0.109]], "relaxed_in": "r²SCAN+rVV10", "starting_structure": "a calculated one from the Alexandria database"}, "values": {"anisotropy_constant_MJ_per_m3": -0.11, "anisotropy_energy_meV_per_magnetic_atom": -0.18, "easy_plane_at_right_angles_to": "c", "direction_is_clear_of_the_k_point_error": false, "spin_magnetisation_T": 0.19, "orbital_moments_μB": {"spins along c": {"Mn": 0.043, "Te": 0.003}, "spins along a": {"Mn": 0.027, "Te": 0.0}}}, "ground_state": {"method": "r²SCAN+rVV10", "program": "dft", "energy_above_hull_meV_per_atom": 104, "magnetic_order": "ferromagnetic"}, "notes_on_the_results": {"notes": ["Spin–orbit coupling is added to the collinear state by second variation. In r²SCAN the spin moments within atomic spheres are Mn 4.19, In −0.04 μB.", "The spins come out lying in the plane at right angles to c. Along c they cost 0.178 meV per magnetic atom more, so K = −0.111 MJ/m³, to within about 0.076 from the k-points and how they are summed. K is too near its error, so which direction is easier isn't settled.", "In meV per magnetic atom, the energy along a less that along c is made of −0.068 from spin–orbit coupling in second variation with smearing, −0.109 from removing the smearing and −0.001 from the dipolar fields between the atoms (without a sample's shape). Half the change in each element's spin–orbit energy is Cu −0.006, Mn +0.097, In −0.010, Te −0.137. That splits what two elements cause together equally between them, and would add up to the first part if second order were exact. The shares leave out what removing the smearing adds, so they are at best a rough guide to which element causes the anisotropy.", "Orbital moments are means over a site's atoms, projected on orthogonalised (Löwdin) atomic orbitals, in second variation, and positive where parallel to the atom's spin.", "The anisotropy field 2|K|/M would be 1.45 T, but no field, magnetic hardness or energy product is given as a value, since K's sign isn't settled.", "The dipolar part is summed over the spin density of the run without spin–orbit coupling. It leaves out each atom's field on itself, taking an atom to be all the points that lie nearest to it. With touching spheres as the atoms, it would be +0.003 meV per magnetic atom, in place of −0.001.", "In its projected form, r²SCAN sees the spin density only along the direction that is being tested, so a tilt of the spins away from that direction has no exchange field.", "The finest k-mesh has 3,969 points. The directions' energies are summed on it by tetrahedra, which have no smearing but converge more slowly with the k-mesh. The density, the spin and orbital moments and the elements' shares have a Gaussian smearing of 0.1 eV. The PAW data and the cutoff, of 528 eV, are the defaults of the DFT code."]}, "run_times": {"this_property": ["r²SCAN single point (8 atoms, 147 k-points, spin-polarised): 27 s on 4 vCPUs (Intel Xeon).", "NumPy and SciPy, dipolar sum over the spin density: 8 s on 4 vCPUs (Intel Xeon).", "r²SCAN single point with force-theorem magnetic anisotropy, continued from the converged state, 2 runs (8 atoms, 147 k-points, spin-polarised): 2.7 min (1,176-point k-mesh for the non-self-consistent bands) and 5.2 min (3,969-point k-mesh for the non-self-consistent bands) on 4 vCPUs (Intel Xeon).", "Together these used 34 vCPU-minutes."]}}